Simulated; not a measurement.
{"formula": "KGdGeS4", "space_group": "P2_1", "property": "effective masses", "method": {"name": "r²SCAN+rVV10 without spin–orbit coupling or phonons, as the bare bands' conductivity masses, averaged over each edge's carriers at 300 K", "program": "The DFT code and BoltzTraP2 26.3.1", "known_error": "We have no test on magnets, whose masses depend strongly on the functional."}, "notes": ["A carrier's mass is the harmonic mean over directions.", "The distance to the next band is the least at one k-point, among the states within 0.1 eV of the edge.", "Spin–orbit coupling on its heavy atoms can change the masses markedly.", "The moments are held in their order, which a real crystal may have lost at 300 K. Another order, even of nearly the same energy, can halve or double a heavy mass.", "Coordinates of k are in the reciprocal axes of the conventional cell.", "The remaining notes are on the crystal's structure and ground state.", "The gap in r²SCAN+rVV10 is typically 20 to 30% too narrow, by our tests.", "r²SCAN+rVV10 can choose the wrong magnetic order, or give one to a crystal that really has none."], "caution": "The crystal's structure or ground state is in some doubt; see the notes after the results.", "structure": {"cell": {"a": 6.497, "b": 6.655, "c": 8.528, "beta": 107.82}, "sites": [["K", "2a", 0.2378, 0, 0.437], ["Gd", "2a", 0.2701, 0.0151, 0.9472], ["Ge", "2a", 0.2788, 0.4811, 0.1794], ["S", "2a", 0.0785, 0.4787, 0.3428], ["S", "2a", 0.0707, 0.4206, 0.9252], ["S", "2a", 0.4726, 0.7418, 0.7749], ["S", "2a", 0.4847, 0.7519, 0.2085]], "relaxed_in": "r²SCAN+rVV10", "starting_structure": "a calculated one from the Materials Project"}, "values": {"electron_mass_mₑ": 2.6, "electron_masses_by_direction_mₑ": {"along b": 1.1, "at 4° from a": 4.1, "at 4° from the normal to the ab plane": 38}, "electron_density_of_states_mass_mₑ": 3.3, "effective_density_of_conduction_states_at_300_K_per_cm3": 1.5e+20, "conduction_bottom_at": "zone-boundary point k = (0.5, 0, 0)", "distance_to_the_next_conduction_band_of_its_spin_eV": 0.07, "hole_mass_mₑ": 0.87, "hole_masses_by_direction_mₑ": {"along b": 0.32, "at 6° from a": 3.9, "at 6° from the normal to the ab plane": 16}, "hole_density_of_states_mass_mₑ": 2.1, "effective_density_of_valence_states_at_300_K_per_cm3": 7.4e+19, "valence_top_at": "Γ", "distance_to_the_next_valence_band_of_its_spin_eV": 0.1}, "ground_state": {"method": "r²SCAN+rVV10", "program": "dft", "energy_above_hull_meV_per_atom": 0, "magnetic_order": "antiferromagnetic", "kind_of_order_is_decided_in_this_method": false}, "notes_on_the_results": {"notes": ["The remaining notes are on the crystal's structure and ground state.", "The magnetic order is undecided, since the lowest states are too close to rank with confidence.", "The gap depends on the order: in r²SCAN+rVV10 and on the same k-points, another state, with a net moment of 7.0 μB per formula unit, has a gap that is 0.08 eV narrower."]}, "run_times": {"this_property": ["r²SCAN+rVV10 single point with band energies, 5 runs (14 atoms, 120 k-points, spin-polarised): from 50 s (bands at 82 k-points) to 92 s (bands at 320 k-points) on 16 vCPUs (AMD EPYC), summing to 6.2 min.", "BoltzTraP2, band interpolation and Boltzmann transport (14 atoms, 26 bands, 610 irreducible k-points): 19 s on 4 vCPUs (AMD EPYC).", "Together these used 1.7 vCPU-hours."]}}